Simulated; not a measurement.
{"formula": "Dy(OH)2Cl", "space_group": "P2_1/m", "property": "band gap", "method": {"name": "HSE06, without phonons or spin–orbit coupling", "program": "our DFT code"}, "notes": ["Real 4f levels can lie within the gap, and absorb light below it.", "The remaining notes are on the crystal's structure and ground state.", "Dy is calculated as trivalent, with its 4f electrons held in the core, so their moment and levels are left out. Its PAW file is pslibrary's, regenerated with an added f projector that was set by agreement with VASP."], "structure": {"cell": {"a": 6.092, "b": 3.624, "c": 6.592, "beta": 108.52}, "sites": [["Dy", "2e", 0.2074, 0.25, 0.3814], ["O", "2e", 0.0564, 0.25, 0.6623], ["O", "2e", 0.603, 0.25, 0.4116], ["H", "2e", 0.1633, 0.25, 0.8067], ["H", "2e", 0.6213, 0.25, 0.2711], ["Cl", "2e", 0.7361, 0.25, 0.9328]], "relaxed_in": "r²SCAN+rVV10", "starting_structure": "a measured one from the Crystallography Open Database"}, "values": {"band_gap_eV": 6.26, "gap_type": "direct", "valence_top_at": "Γ", "conduction_bottom_at": "Γ", "least_direct_gap_eV": 6.26}, "ground_state": {"method": "r²SCAN+rVV10", "program": "our DFT code", "energy_above_hull_meV_per_atom": 0, "band_gap_eV": 5.28, "magnetic_order_without_4f_moments": "none"}, "notes_on_the_results": {"on_the_method": {"known_error": "In our tests on 19 crystals other than halides to which it gave over 6 eV, HSE06 missed the measured gap, mostly an edge of absorption, by 0.65 eV on average, and was usually too narrow."}}, "run_times": {"this_property": ["Our DFT code, HSE06 single point with band energies (12 atoms, 45 k-points, bands at 3 k-points): 29 s on 16 vCPUs (AMD EPYC)."]}}